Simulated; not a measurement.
{"formula": "Fe2Rh6Pd", "space_group": "C2/m", "property": "altermagnetism and spin splitting", "method": {"name": "r²SCAN", "program": "dft", "known_error": "Its classing of a given order agreed with a second analysis for all 137 antiferromagnets in our tests, so it is as sure as the calculated order and structure."}, "notes": ["In the calculated order, spins are parallel out to 3.81 Å, and opposed in all of the Fe–Fe pairs at 3.84 Å and in 1/3 at 4.62 Å. The real crystal's pattern can be another.", "The remaining notes are on the crystal's structure and ground state.", "r²SCAN puts the magnetic metals Cr, Fe and Co too low in energy beside many of their compounds, so one that has been made can seem unstable, most of all where that element is among its competing phases.", "r²SCAN can give a metal moments that are too large, or that the real one lacks, and can choose the wrong order."], "values": {"is_altermagnet": false, "largest_spin_moment_within_a_sphere_μB": 3.36}, "structure": {"cell": {"a": 8.417, "b": 3.805, "c": 8.034, "beta": 107.66}, "sites": [["Fe", "4i", 0.3311, 0, 0.7774], ["Rh", "4i", 0.0006, 0, 0.3342], ["Rh", "4i", 0.3321, 0, 0.4453], ["Rh", "4i", 0.3346, 0, 0.1161], ["Pd", "2a", 0, 0, 0]], "relaxed_in": "r²SCAN", "starting_structure": "a calculated one from the Alexandria database"}, "ground_state": {"method": "r²SCAN", "program": "dft", "energy_above_hull_meV_per_atom": 67, "magnetic_order": "antiferromagnetic"}, "notes_on_the_results": {"notes": ["It isn't an altermagnet, since an inversion takes one spin's atoms to the other's, which makes the two spins' bands the same at every k-point. None of the orders that were searched is one."]}}